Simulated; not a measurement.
{"formula": "Ba3NpPu2O9", "space_group": "P-3m1", "property": "Bader charges", "method": {"name": "r²SCAN+U (U = 1 eV on Np and 1 eV on Pu), with Bader's analysis of the density", "program": "our DFT code", "known_error": "In our tests on over 100 crystals, our DFT code's and VASP's mean charges of an element differed by 0.01 e in the median, and by about 0.3 e at most, in perchlorates, where our DFT code's match a calculation with all the electrons."}, "notes": ["A Bader charge is not an oxidation state: in a salt it's usually smaller, and in an alloy it also counts how the atoms share the space.", "Our own script averages the atoms' charges, and gives any maximum of the density on a bond between two like atoms of a non-metal or metalloid to those atoms.", "The values leave out spin–orbit coupling.", "The remaining notes are on the crystal's structure and ground state.", "The ground state's moments on neptunium and plutonium are the spins alone, without the orbital moments that spin–orbit coupling brings. The real moments on neptunium and plutonium, and their order, may be quite different, or they may vanish.", "r²SCAN+U can choose the wrong magnetic order, or give one to a crystal that really has none."], "values": {"mean_charges_e": {"Ba": 1.6, "Np": 2.46, "Pu": 2.39, "O": -1.34}, "mean_basin_volumes_Å3": {"Ba": 25.3, "Np": 15.8, "Pu": 15.5, "O": 15.3}}, "structure": {"cell": {"a": 6.245, "c": 7.7}, "sites": [["Ba", "1a", 0, 0, 0], ["Ba", "2d", "1/3", "2/3", 0.334], ["Np", "1b", 0, 0, 0.5], ["Pu", "2d", "1/3", "2/3", 0.8335], ["O", "3e", 0.5, 0, 0], ["O", "6i", 0.1677, 0.8323, 0.6658]], "relaxed_in": "r²SCAN+U (U = 1 eV on Np and 1 eV on Pu)", "starting_structure": "a calculated one from the Alexandria database"}, "ground_state": {"method": "r²SCAN+U", "program": "our DFT code", "energy_above_hull_meV_per_atom": 44, "magnetic_order": "antiferromagnetic"}, "run_times": {"this_property": ["Our DFT code, r²SCAN+U single point with Bader charges (30 atoms, 72 k-points, spin-polarised): 84 s on 16 vCPUs (Intel Xeon)."]}}